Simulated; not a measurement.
{"material": "amorphous Bi₆₉Al₂₁Si₁₀ oxide", "nominal_atomic_percent": {"Al": 8.24, "Bi": 27.06, "O": 60.78, "Si": 3.92}, "how_its_cells_were_made": "The learned potential PET-MAD-S 1.6 cooled 6 melts of about 99 atoms (starting temperature 3600 to 4100 K) at 79 to 89 K/ps, with its pressure corrected to DFT's, to 45% of their starting temperature, and then to 300 K in a few ps. VASP, in r²SCAN+rVV10 without spin, then relaxed each glass's atoms and volume at 0 K. Springs kept the hot anions from pairing. So fast a quench leaves more disorder than a real glass has, and the composition may really crystallise or unmix.", "cell": "Number 4 of 6. One cell's values scatter about the glass's.", "atoms_in_the_cell": {"Al": 8, "Bi": 26, "O": 59, "Si": 4}, "structure": {"method": "A learned potential's quench, last relaxed in r²SCAN+rVV10 by our DFT code.", "cubic_cell_side_angstrom": 11.562, "positions_angstrom": {"Al": [[1.61, 3.36, 3.4], [10.37, 1.93, 3.83], [4.22, 5.03, 7.13], [3.18, 2.43, 0.69], [7.75, 4.47, 2.85], [2.95, 4.56, 9.94], [1.0, 9.62, 9.08], [8.43, 2.15, 6.58]], "Bi": [[9.09, 2.31, 0.37], [1.76, 7.76, 11.45], [2.29, 2.55, 7.08], [2.43, 6.88, 3.31], [3.32, 10.56, 6.81], [1.37, 6.95, 6.95], [6.16, 7.72, 3.48], [0.58, 0.71, 10.9], [7.65, 5.43, 6.26], [4.53, 10.81, 3.21], [5.27, 7.1, 9.21], [6.6, 11.11, 5.99], [0.46, 4.72, 0.89], [8.26, 5.66, 11.44], [4.83, 5.58, 0.75], [5.4, 2.74, 4.59], [10.5, 11.19, 6.67], [10.02, 8.99, 10.83], [11.24, 4.03, 9.05], [8.17, 11.05, 2.21], [6.65, 3.3, 9.38], [10.89, 5.19, 4.75], [7.69, 10.86, 9.36], [9.7, 7.28, 2.31], [4.34, 0.1, 9.65], [0.42, 10.12, 2.54]], "O": [[6.76, 11.11, 3.84], [6.28, 9.25, 1.79], [11.14, 2.76, 11.32], [3.42, 4.01, 8.36], [1.24, 4.74, 10.39], [10.01, 7.09, 5.95], [2.26, 10.92, 3.82], [2.6, 1.13, 11.22], [0.45, 0.22, 1.35], [3.68, 6.14, 10.11], [3.62, 1.05, 7.8], [11.11, 10.32, 8.42], [11.38, 3.33, 3.41], [2.3, 2.02, 4.28], [5.85, 5.54, 7.59], [6.68, 4.51, 4.55], [3.74, 3.65, 11.16], [1.99, 3.22, 1.7], [6.65, 1.07, 9.51], [7.01, 5.72, 1.69], [2.54, 10.42, 8.95], [0.76, 2.33, 8.64], [0.58, 9.68, 10.81], [4.19, 3.84, 5.9], [5.15, 7.72, 11.52], [8.88, 0.71, 7.52], [6.82, 1.69, 5.93], [8.56, 3.75, 10.23], [11.37, 6.92, 0.2], [6.11, 10.04, 10.73], [2.31, 6.04, 1.31], [11.47, 6.64, 3.24], [9.1, 10.99, 10.96], [10.23, 9.2, 1.36], [3.43, 6.6, 7.16], [4.67, 8.99, 4.24], [7.79, 8.12, 11.43], [8.96, 5.39, 3.83], [9.29, 1.32, 2.6], [0.75, 5.04, 7.45], [6.4, 5.6, 10.33], [6.76, 0.67, 1.19], [1.59, 0.36, 6.19], [11.55, 0.65, 4.16], [9.02, 4.12, 1.47], [1.92, 8.78, 1.77], [9.6, 2.39, 5.33], [9.07, 9.65, 6.29], [4.52, 6.47, 2.85], [6.82, 2.94, 2.63], [7.41, 7.71, 5.68], [1.87, 4.93, 4.09], [4.61, 0.07, 5.26], [6.45, 3.09, 0.1], [8.09, 3.57, 7.53], [9.15, 8.62, 3.87], [4.54, 1.99, 1.71], [5.19, 10.49, 7.96], [1.15, 7.9, 8.75]], "Si": [[6.35, 8.81, 0.21], [6.12, 2.15, 1.36], [8.96, 8.24, 5.47], [1.56, 0.61, 4.58]]}}, "density": {"method": "The volume that VASP's r²SCAN+rVV10 gave after the learned potential's quench.", "known_error": "It was 4% from the measured density (root mean square) in 45 oxide glasses and dense films.", "g_per_cm3": 7.21}, "thermal_conductivity": {"method": "Calculated by the harmonic theory of Allen and Feldman, in r²SCAN+rVV10 without spin, by our plane-wave PAW DFT code. That relaxed the cell's atoms again at its volume, to 0.003 eV/Å, and found its force constants by perturbation theory, at 500 eV and Γ. They were interpolated to 4×4×4 wavevectors, with the long-ranged forces of the Born charges. A mode's diffusivity sums its couplings to the others by the heat flux, and we gave that sum's delta function a Gaussian's standard deviation of 0.98 meV, which is four spacings of the lower half of the modes. The modes have Bose–Einstein statistics, and the structure is frozen at every temperature. Anharmonicity, the long free paths of sound waves, any electrons' heat and a film's interfaces are left out.", "known_error": "It usually reads low, and it failed its check on films. For about 55 bulk oxide glasses at room temperature, it gave a median 0.8 of the measured value, and 0.65 to 1.1 for eight in ten. About a quarter of those were measured as diffusivities, which we multiplied by our own heat capacities. For 19 oxide and nitride films the median was 0.8 too, but that range was 0.5 to 1.6, and it predicted the changes between one laboratory's films no better than assuming none. In–Zn and In–Ga–Zn oxides read 0.45 to 0.75, and no oxide of Hf or Zr could be checked. Other temperatures are nearly unchecked, and the cold values can be much lower still, as Si₃N₄'s was at 100 K.", "at_300_k_w_per_m_k": 0.532, "along_x_y_and_z_at_300_k_w_per_m_k": [0.548, 0.533, 0.514], "by_temperature_w_per_m_k": {"100 K": 0.297, "150 K": 0.392, "200 K": 0.458, "250 K": 0.502, "300 K": 0.532, "400 K": 0.568, "500 K": 0.588, "600 K": 0.6}}, "dielectric_response": {"method": "Perturbation theory in r²SCAN+rVV10 by our DFT code, on a shifted 2×2×2 mesh, with the ions' part from the harmonic modes at Γ. One soft mode can dominate that part in a cell.", "known_error": "These weren't themselves checked against measurements. In 356 oxide cells both constants were a median 2% above those of a method in VASP, whose static constant erred by about 25% against measured oxides. That one was 1.6 to 1.8 times too high for five of nine films with much La or Zr, and only 0.4 to 0.6 of the four highest measured constants, those of Nb₂O₅, SrTa₂O₆, LaLuO₃ and a bismuth borate.", "electronic_dielectric_constant": 4.45, "static_dielectric_constant": 24.5, "mean_born_charges_e": {"Al": 2.83, "Bi": 3.91, "O": -2.34, "Si": 3.42}}, "run_times": ["r²SCAN+rVV10 relaxation, perturbation theory with a field and Allen–Feldman sums in our DFT code (97 atoms): 669 s on 16 vCPUs (AMD EPYC)."]}